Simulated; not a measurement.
{"formula": "RbHB2P2O9", "space_group": "P2_1/c", "property": "Bader charges", "method": {"name": "r²SCAN, with Bader's analysis of the density", "program": "our DFT code", "known_error": "In our tests on over 100 crystals, our DFT code's and VASP's mean charges of an element differed by 0.01 e in the median, and by about 0.3 e at most, in perchlorates, where our DFT code's match a calculation with all the electrons."}, "notes": ["Sites are numbered by element in the order of the structure's list, and are given only where an element's atoms differ by 0.05 e or more.", "A Bader charge is not an oxidation state: in a salt it's usually smaller, and in an alloy it also counts how the atoms share the space.", "Our own script averages the atoms' charges, and gives any maximum of the density on a bond between two like atoms of a non-metal or metalloid to those atoms.", "The remaining notes are on the crystal's structure and ground state.", "The gap in r²SCAN is typically 20 to 30% too narrow, by our tests."], "values": {"mean_charges_e": {"Rb": 0.92, "H": 0.68, "B": 2.46, "P": 3.9, "O": -1.59}, "charges_of_unlike_sites_e": {"O1": -1.6, "O2": -1.61, "O3": -1.61, "O4": -1.5, "O5": -1.65, "O6": -1.54, "O7": -1.6, "O8": -1.62, "O9": -1.61}, "mean_basin_volumes_Å3": {"Rb": 27.5, "H": 1.1, "B": 1.1, "P": 2.7, "O": 15.6}}, "structure": {"cell": {"a": 6.767, "b": 12.22, "c": 8.82, "beta": 97.46}, "sites": [["Rb", "4e", 0.2329, 0.1184, 0.1871], ["H", "4e", 0.2764, 0.5235, 0.4129], ["B", "4e", 0.1146, 0.6353, 0.9669], ["B", "4e", 0.4335, 0.6355, 0.8601], ["P", "4e", 0.2081, 0.036, 0.6797], ["P", "4e", 0.3753, 0.7103, 0.5578], ["O", "4e", 0.0971, 0.1358, 0.6046], ["O", "4e", 0.1189, 0.5721, 0.1151], ["O", "4e", 0.1568, 0.7501, 0.5131], ["O", "4e", 0.1837, 0.0358, 0.8514], ["O", "4e", 0.2422, 0.5915, 0.8683], ["O", "4e", 0.4024, 0.5987, 0.4953], ["O", "4e", 0.4282, 0.0432, 0.6567], ["O", "4e", 0.4393, 0.7155, 0.7321], ["O", "4e", 0.4893, 0.2001, 0.5018]], "relaxed_in": "r²SCAN", "starting_structure": "a calculated one from the Materials Project"}, "ground_state": {"method": "r²SCAN", "program": "our DFT code", "energy_above_hull_meV_per_atom": 0, "magnetic_order": "none"}, "notes_on_the_results": {"notes": ["The basins leave out 2% of the cell, where the density is under 0.001 electrons per bohr³."]}, "run_times": {"this_property": ["Our DFT code, r²SCAN single point with Bader charges (60 atoms, 60 k-points): 52 s on 16 vCPUs (AMD EPYC)."]}}